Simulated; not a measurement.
{"formula": "La2PtCu", "space_group": "P2_1/m", "property": "plasma frequency and Fermi velocity", "method": {"name": "r²SCAN", "program": "The DFT code and BoltzTraP2 26.3.1", "known_error": "In our tests on 28 metals, its plasma frequencies missed the measured ones by 13% in the median and were mostly too high, most of all in the magnets Fe and FeSn, at 1.7 and 2.6 times the measured."}, "notes": ["BoltzTraP2 interpolated the bands from 5740 irreducible k-points. The sums over the Fermi surface are at 300 K, without spin–orbit coupling. The plasma frequency is Drude's, unscreened. All electrons are taken to have one mean free path λ, which isn't calculated. Correlations that make electrons heavier are left out."], "caution": "The crystal's structure or ground state is in some doubt; see the notes after the results.", "values": {"plasma_frequency_eV": 3.99, "rms_fermi_velocity_1e5_m_per_s": 3.99, "resistivity_times_mean_free_path_1e-16_ohm_m2": 13.6, "lowest_plasma_frequency_eV": 3.65, "highest_plasma_frequency_eV": 4.48, "resistivity_times_mean_free_path_along_best_axis_1e-16_ohm_m2": 10.9, "resistivity_times_mean_free_path_along_worst_axis_1e-16_ohm_m2": 16.3}, "structure": {"cell": {"a": 5.942, "b": 4.548, "c": 7.94, "beta": 109.74}, "sites": [["La", "2e", 0.2278, 0.25, 0.4355], ["La", "2e", 0.2319, 0.25, 0.9298], ["Pt", "2e", 0.6599, 0.25, 0.2889], ["Cu", "2e", 0.6519, 0.25, 0.7882]], "relaxed_in": "r²SCAN", "starting_structure": "a calculated one from the Alexandria database"}, "ground_state": {"method": "r²SCAN", "program": "dft", "energy_above_hull_meV_per_atom": 10, "magnetic_order": "none"}, "notes_on_the_results": {"notes": ["The plasma frequency is 4.48 eV along b, 3.81 at 13° from [101] and 3.65 at 4° from [10−1], with a root mean square of 3.99. On their own k-mesh, these sums have 0.97 states per eV and atom at the Fermi level.", "The resistivity times λ is 10.9 × 10⁻¹⁶ Ω m² along b, 14.7 at 14° from the normal to the bc plane and 16.3 at 14° from c, with a harmonic mean of 13.6.", "The remaining notes are on the crystal's structure and ground state.", "Learned potentials relaxed some other structures of this formula and put them higher, and DFT didn't calculate them, so one may still be lower."]}, "run_times": {"this_property": ["r²SCAN single point with band energies, 14 runs (8 atoms, 240 k-points): from 13 s (bands at 108 k-points) to 36 s (bands at 1,148 k-points) on 16 vCPUs (AMD EPYC), summing to 6.2 min.", "BoltzTraP2, band interpolation and Boltzmann transport, 4 runs (8 atoms, 6 bands): from 3 s (108 irreducible k-points) to 24 s (2,050 irreducible k-points) on 4 vCPUs (Intel Xeon), summing to 38 s.", "BoltzTraP2, band interpolation and Boltzmann transport (8 atoms, 6 bands, 5,740 irreducible k-points): 1.8 min on 32 vCPUs (AMD EPYC).", "Together these used 2.6 vCPU-hours."]}}